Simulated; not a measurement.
{"formula": "BaSiF6", "space_group": "R-3m", "property": "band gap under pressure", "method": {"name": "r²SCAN, from cells of slightly less and more volume with the shape and atoms relaxed, at 0 K", "program": "dft", "known_error": "In our tests of r²SCAN on nine mostly stiff crystals without moments, the gap's dE/d ln V was on average 1.0 eV from the measured one and its dE/dP 7 meV per GPa, though a soft crystal's error per GPa can be many times that."}, "notes": ["The remaining notes are on the crystal's structure and ground state.", "The gap of a halide in r²SCAN is typically 25 to 35% too narrow, by our tests."], "values": {"gap_slope_with_pressure_meV_per_GPa": 108, "gap_slope_with_log_volume_eV": -6.74, "least_direct_gap_slope_with_log_volume_eV": -6.74, "hydrostatic_bulk_modulus_GPa": 62.3}, "structure": {"cell": {"a": 7.199, "c": 6.98}, "sites": [["Ba", "3a", 0, 0, 0], ["Si", "3b", 0, 0, 0.5], ["F", "18h", 0.1099, 0.8901, 0.643]], "relaxed_in": "r²SCAN", "starting_structure": "a measured one from the Crystallography Open Database"}, "ground_state": {"method": "r²SCAN", "program": "dft", "energy_above_hull_meV_per_atom": 0, "band_gap_eV": 8.79, "magnetic_order": "none"}, "notes_on_the_results": {"notes": ["With 2% less and more volume (steps of 0.02 in ln V), and the shape and atoms relaxed, the pressure changes by +1.32 and −1.17 GPa, which is a bulk modulus of 62.3 GPa. Each 1% of volume changes a by 0.35% and c by 0.30%.", "The r²SCAN gap changes by +136 meV when squeezed and by −134 meV when stretched, so dE/d ln V is −6.74 eV and dE/dP is 108.2 meV per GPa.", "The gap stays direct, so the least direct gap has nearly the same slope."]}, "run_times": {"this_property": ["r²SCAN relaxation in a fixed cell, 4 runs (8 atoms, 432 k-points): from 3 s (1 step) to 7 s (4 steps) on 16 vCPUs (AMD EPYC), summing to 21 s.", "r²SCAN relaxation in a fixed cell (8 atoms, 432 k-points, 2 steps): 8 s on 4 vCPUs (AMD EPYC).", "r²SCAN single point with band energies, 3 runs (8 atoms, 100 k-points, bands at 28 k-points): 2 to 3 s each on 4 vCPUs (AMD EPYC), summing to 8 s.", "Together these used 6.7 vCPU-minutes."]}}